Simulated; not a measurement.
{"material": "amorphous Hf₆₅Zr₃₅ oxide", "nominal_atomic_percent": {"Hf": 21.67, "O": 66.67, "Zr": 11.67}, "how_its_cells_were_made": "The learned potential PET-MAD-S 1.6 cooled 6 melts of about 102 atoms (starting temperature 4300 to 4500 K) at 96 to 290 K/ps, with its pressure corrected to DFT's, to 45% of their starting temperature, and then to 300 K in a few ps. VASP, in r²SCAN+rVV10 without spin, then relaxed each glass's atoms and volume at 0 K. Springs kept the hot anions from pairing. So fast a quench leaves more disorder than a real glass has, and the composition may really crystallise or unmix.", "cell": "Number 6 of 6. One cell's values scatter about the glass's.", "atoms_in_the_cell": {"Hf": 22, "O": 68, "Zr": 12}, "structure": {"method": "A learned potential's quench, last relaxed in r²SCAN+rVV10 by our DFT code.", "cubic_cell_side_angstrom": 10.77, "positions_angstrom": {"Hf": [[5.75, 9.22, 2.83], [0.18, 6.48, 9.45], [5.96, 2.63, 0.25], [0.64, 3.2, 7.9], [0.0, 9.18, 0.64], [9.52, 7.35, 6.14], [2.58, 7.42, 0.61], [0.57, 6.66, 3.35], [4.03, 5.82, 3.55], [8.86, 0.95, 9.11], [5.76, 6.55, 0.24], [7.72, 6.87, 3.48], [0.47, 10.02, 7.23], [3.26, 0.09, 1.46], [2.18, 1.79, 5.59], [8.13, 0.7, 2.27], [8.15, 7.8, 9.04], [10.49, 3.86, 4.75], [5.1, 0.88, 4.91], [6.17, 9.45, 7.02], [3.18, 4.64, 9.66], [6.7, 3.78, 3.58]], "O": [[0.41, 1.94, 4.48], [9.91, 5.05, 10.47], [1.82, 5.73, 10.55], [10.46, 10.74, 10.15], [7.15, 2.55, 2.04], [4.62, 9.8, 5.71], [9.58, 7.89, 10.43], [4.14, 7.31, 10.04], [6.78, 0.37, 6.2], [1.59, 3.71, 6.0], [1.71, 1.28, 2.16], [3.98, 6.31, 1.54], [5.07, 7.66, 7.11], [1.58, 8.01, 9.64], [3.87, 10.31, 3.36], [1.19, 8.85, 3.57], [8.6, 3.28, 4.42], [9.59, 7.5, 3.8], [7.85, 2.34, 8.04], [2.06, 3.34, 0.54], [2.26, 4.68, 3.23], [7.7, 3.62, 10.49], [4.44, 1.78, 1.39], [4.84, 4.01, 2.74], [6.3, 2.58, 5.14], [7.52, 1.05, 10.74], [3.92, 1.42, 6.64], [1.32, 1.34, 7.45], [0.65, 7.24, 1.45], [2.34, 6.78, 4.4], [7.28, 6.03, 9.73], [9.24, 6.14, 8.07], [3.34, 5.91, 8.1], [0.16, 5.91, 5.46], [10.3, 8.3, 7.92], [10.36, 4.84, 2.93], [6.47, 7.4, 1.9], [9.77, 3.41, 6.7], [7.75, 5.12, 2.29], [2.43, 0.77, 10.39], [3.53, 2.05, 4.15], [7.66, 9.99, 8.78], [2.36, 9.97, 8.11], [8.88, 0.61, 4.22], [6.5, 8.23, 10.1], [9.96, 10.23, 2.11], [2.67, 3.02, 8.68], [6.35, 0.36, 3.38], [4.38, 7.86, 3.66], [8.08, 6.1, 5.39], [7.61, 7.95, 7.03], [6.92, 8.48, 4.31], [6.07, 5.69, 4.17], [9.61, 0.52, 7.26], [4.72, 9.57, 0.9], [0.95, 5.19, 8.08], [1.97, 9.35, 1.05], [10.22, 9.25, 5.6], [4.13, 5.39, 5.64], [4.86, 9.85, 8.57], [5.17, 1.34, 9.68], [5.01, 4.42, 10.52], [1.65, 10.56, 5.43], [7.27, 9.85, 1.45], [6.63, 4.75, 7.46], [2.22, 7.89, 6.6], [10.33, 2.52, 9.45], [9.79, 2.17, 1.46]], "Zr": [[3.02, 3.06, 2.37], [2.27, 5.77, 6.36], [6.2, 10.22, 10.36], [2.91, 8.83, 4.7], [3.41, 8.19, 8.29], [10.74, 10.52, 4.04], [3.41, 0.92, 8.57], [0.79, 1.8, 0.34], [8.19, 1.84, 5.97], [6.09, 6.13, 6.25], [9.13, 4.08, 1.23], [8.16, 4.42, 8.68]]}}, "density": {"method": "The volume that VASP's r²SCAN+rVV10 gave after the learned potential's quench.", "known_error": "It was 4% from the measured density (root mean square) in 45 oxide glasses and dense films.", "g_per_cm3": 8.12}, "thermal_conductivity": {"method": "Calculated by the harmonic theory of Allen and Feldman, in r²SCAN+rVV10 without spin, by our plane-wave PAW DFT code. That relaxed the cell's atoms again at its volume, to 0.003 eV/Å, and found its force constants by perturbation theory, at 500 eV and Γ. They were interpolated to 4×4×4 wavevectors, with the long-ranged forces of the Born charges. A mode's diffusivity sums its couplings to the others by the heat flux, and we gave that sum's delta function a Gaussian's standard deviation of 1.1 meV, which is four spacings of the lower half of the modes. The modes have Bose–Einstein statistics, and the structure is frozen at every temperature. Anharmonicity, the long free paths of sound waves, any electrons' heat and a film's interfaces are left out.", "known_error": "It usually reads low, and it failed its check on films. For about 55 bulk oxide glasses at room temperature, it gave a median 0.8 of the measured value, and 0.65 to 1.1 for eight in ten. About a quarter of those were measured as diffusivities, which we multiplied by our own heat capacities. For 19 oxide and nitride films the median was 0.8 too, but that range was 0.5 to 1.6, and it predicted the changes between one laboratory's films no better than assuming none. In–Zn and In–Ga–Zn oxides read 0.45 to 0.75, and no oxide of Hf or Zr could be checked. Other temperatures are nearly unchecked, and the cold values can be much lower still, as Si₃N₄'s was at 100 K.", "at_300_k_w_per_m_k": 0.889, "along_x_y_and_z_at_300_k_w_per_m_k": [0.915, 0.931, 0.822], "by_temperature_w_per_m_k": {"100 K": 0.421, "150 K": 0.594, "200 K": 0.726, "250 K": 0.821, "300 K": 0.889, "400 K": 0.974, "500 K": 1.02, "600 K": 1.05}}, "dielectric_response": {"method": "Perturbation theory in r²SCAN+rVV10 by our DFT code, on a shifted 2×2×2 mesh, with the ions' part from the harmonic modes at Γ. One soft mode can dominate that part in a cell.", "known_error": "These weren't themselves checked against measurements. In 356 oxide cells both constants were a median 2% above those of a method in VASP, whose static constant erred by about 25% against measured oxides. That one was 1.6 to 1.8 times too high for five of nine films with much La or Zr, and only 0.4 to 0.6 of the four highest measured constants, those of Nb₂O₅, SrTa₂O₆, LaLuO₃ and a bismuth borate.", "electronic_dielectric_constant": 4.57, "static_dielectric_constant": 21.4, "mean_born_charges_e": {"Hf": 5.07, "O": -2.56, "Zr": 5.21}}, "notes_on_the_results": {"remarks": ["1 of the 6 melts showed Bragg peaks at first, and ended amorphous only when cooled again, faster."]}, "run_times": ["r²SCAN+rVV10 relaxation, perturbation theory with a field and Allen–Feldman sums in our DFT code (102 atoms): 892 s on 16 vCPUs (AMD EPYC)."]}